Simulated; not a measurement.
{"formula": "TiO2", "space_group": "P4_2/mnm", "property": "point defect", "of": {"defect": "B on O's site"}, "method": {"name": "HSE06 supercell at one k-point, with the atoms relaxed from where r²SCAN left them after a search in PBEsol, and corrected for its size", "program": "VASP 6.6.1, with our DFT code for the band gap and the permittivities, and pydefect 0.10.1 for the correction", "known_error": "This sort of defect wasn't checked systematically, but donors' levels deeper than 0.1 eV were 0.3 eV from measured ones on average, and anion vacancies' 0.5 eV; those tests had no relaxation in the hybrid. This method failed a later check on impurities of many sorts, though it would have passed without the cases in Ge. It missed 11 of 52 measured levels, and we allowed at most a fifth. With each missed one put at a band edge, it was off by 17% of the gap on average, and a guess of mid-gap by 24%. That leaves out 54 more, which it hadn't settled or hadn't been run for. Of the 33 in hosts other than Ge it missed 2, and was off by 9%, against that guess's 24%."}, "notes": ["Charges from +3 to −3 were calculated, in a supercell of 78 atoms whose images lie 9.7 Å apart. There, at one mean-value k-point, away from Γ, VASP relaxed 29 defect structures with PBEsol, and then, with r²SCAN, the best at each charge that the defect held. A relaxation stops, often at its first step in the second functional, once it is predicted to gain under 4 meV more in the first or 8 meV in the second, and that gain is counted. One that runs out of steps may have up to 50 meV left. The size correction (after Kumagai and Oba) uses a static permittivity of over 200.", "The remaining notes are on the crystal's structure and ground state.", "A real form can lie above another if it is made at high pressure or temperature. DFT can also misrank two forms, as r²SCAN puts rutile above anatase, and hcp Co above bcc.", "The gap in r²SCAN is typically 20 to 30% too narrow, by our tests."], "caution": "Some of these results are doubtful; see the notes after them.", "structure": {"cell": {"a": 4.597, "c": 2.954}, "sites": [["Ti", "2a", 0, 0, 0], ["O", "4f", 0.3046, 0.3046, 0]], "relaxed_in": "r²SCAN", "starting_structure": "a measured one from the Crystallography Open Database"}, "values": {"stable_charges": null, "transition_levels": null}, "ground_state": {"method": "r²SCAN", "program": "our DFT code", "energy_above_hull_meV_per_atom": 14, "magnetic_order": "none"}, "notes_on_the_results": {"notes": ["The defect's levels aren't settled, since at a charge of −2 a run didn't finish or didn't settle. The study goes on without counting those runs of the defect, so none of the numbers below is settled.", "VASP then relaxed the perfect cell and six of the defect's structures in HSE06, on the same lattice. The perfect cell's atoms moved by up to 0.01 Å, which gained 0.03 eV, and the defect's structures were given the same moves beforehand. The valence-band top is the perfect cell's highest level, moved by r²SCAN's step from its k-point to the true top. The gap of 3.40 eV is HSE06's by our DFT code on r²SCAN's structure, plus the 0.02 eV by which relaxing widened it at the cell's k-point.", "As the Fermi level rises through the gap, the defect's charge goes from +3 to +2, then +1, then 0. (+3/+2) lies 3.13 eV above the valence-band top and 0.27 eV below the conduction-band bottom. (+2/+1) isn't settled: at a charge of +1, a further electron may well be held like the one before it, but this method can't show by how much. (+1/0) isn't settled: at a charge of +1, a further electron may well be held like the one before it, but this method can't show by how much. It isn't known whether the defect can turn negative.", "Counting from the valence-band top, the study from r²SCAN's energies, in HSE06's gap of 3.38 eV on r²SCAN's structure, has (+3/+2) at 3.26 eV; (+2/+1) not settled; (+1/−3) not settled. That study's energy at a charge of +2 isn't plain r²SCAN's, whose self-interaction tends to spread a carrier. The trapped electron's energy is taken from its orbital, as calculated in the same structure without that carrier.", "At a charge of +2, with one unpaired electron and 74% of the atoms' spin on one Ti, it has 3 O at 1.48 to 1.51 Å, where O had 3 Ti at 1.94 to 1.99 Å (of which 3 Ti are now 2.57 to 3.02 Å away), and lies 1.7 Å off the site. At a charge of +3, it has 3 O at 1.48 to 1.51 Å, where O had 3 Ti at 1.94 to 1.99 Å (of which 3 Ti are now 2.57 to 2.99 Å away), and lies 1.7 Å off the site.", "The defect's own relaxation in HSE06 gained 0.05 eV at +3, 0.11 eV at +2, 0.06 eV at +1, 0.08 eV at −2 and 0.06 eV at −3.", "At a charge of +2 the defect can capture a hole from the valence-band top, which frees 3.13 eV. Its luminescence isn't settled, since its levels aren't, so these numbers are only for information. The atoms then move, by 1.2 amu^½ Å in mass-weighted distance, and give 0.81 eV to phonons, so the emission peaks at 2.33 eV. Of that relaxation, 0.24 eV is the correction for the cell's size, mostly for the ions' polarisation beyond it. The motion and its forces are only those within the cell. By the forces that set off that motion, the phonons' mean energy is 84 meV, and so the Huang–Rhys factor is 9.6. That makes the band 0.61 eV wide at half its height in the cold, and 0.64 eV at 300 K. The two states' parabolas cross 1.7 eV up, which is the classical barrier to capture without light. Any error in HSE06's gap passes into these energies.", "At a charge of −2 at least one starting structure didn't settle, or rearranged the whole cell, and is left out.", "These further numbers aren't settled. By HSE06's own states, at +3, +2, +1, −2 and −3, (+2/+1) lies 2.87 eV inside the conduction band. A level so far inside a band says little of the defect, since one of its two states is then far from the lowest at its charge.", "No charge more positive than +3 was calculated, though it may reach one, so a level may be missing. Only the nearest neighbours are listed, so longer bonds may be left out.", "No functional gave this defect settled charges or levels, so there are none to compare. The defect wasn't calculated in DD-RSH-CAM.", "The remaining notes are on the crystal's structure and ground state.", "The crystal lies 14 meV per atom above another structure of this formula, a measured one (COD 7206075) in space group I4_1/amd."]}, "run_times": {"this_property": ["Our DFT code, r²SCAN single point (6 atoms, 144 k-points): 5 s on 4 vCPUs (AMD EPYC).", "Our DFT code, HSE06 single point with band energies (6 atoms, 200 k-points, bands at 3 k-points): 17 s on 16 vCPUs (AMD EPYC).", "Our DFT code, r²SCAN single point with band energies (6 atoms, 490 k-points, bands at 4 k-points): 9 s on 4 vCPUs (Intel Xeon).", "Our DFT code, r²SCAN DFPT Γ-point phonons, permittivity and Born charges with their ground state (6 atoms, 216 k-points, further k-points of its own for the field's response): 23 s on 4 vCPUs (AMD EPYC).", "Our DFT code, r²SCAN DFPT Γ-point phonons with their ground state (6 atoms, 882 k-points): 14 s on 16 vCPUs (AMD EPYC).", "pydefect, finite-size charge corrections, 45 runs: 2 to 5 s each on 4 vCPUs (AMD EPYC), summing to 1.7 min.", "Its runs, timed or not, include those on the perfect crystal, and the semilocal search for the defect's structures."]}}